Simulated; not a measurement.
{"formula": "CaCrF5", "space_group": "C2/c", "property": "a calculation that gave no result", "of": {"calculation": "magnetocrystalline anisotropy", "settings": {"functional": "r2SCAN", "self-consistent": false}}, "method": {"name": "magnetocrystalline anisotropy, for the crystal as relaxed in r²SCAN+U (U = 1 eV on Cr)", "program": "dft"}, "notes": ["The remaining notes are on the crystal's structure and ground state.", "In our tests on five chlorides and bromides, the gap in r²SCAN with a U was up to 1.5 eV too narrow. We have tested no fluoride, whose gap may be several eV too narrow.", "r²SCAN+U can choose the wrong magnetic order, or give one to a crystal that really has none."], "structure": {"cell": {"a": 8.965, "b": 6.459, "c": 7.532, "beta": 114.9}, "sites": [["Ca", "4e", 0, 0.4554, 0.25], ["Cr", "4a", 0, 0, 0], ["F", "4e", 0, 0.0758, 0.25], ["F", "8f", 0.0119, 0.2933, 0.9708], ["F", "8f", 0.23, 0.0213, 0.6185]], "relaxed_in": "r²SCAN+U (U = 1 eV on Cr)", "starting_structure": "a measured one from the Crystallography Open Database"}, "ground_state": {"method": "r²SCAN+U", "program": "dft", "energy_above_hull_meV_per_atom": 7, "magnetic_order": "antiferromagnetic"}, "notes_on_the_results": {"notes": ["The anisotropy is not settled, since second variation comes out unstable, and self-consistent runs alone aren't made for an order of so low a symmetry. The finest k-mesh has 48 points, with a smearing of 0.05 eV. An unstable response may be the method's fault, or the calculated collinear order may be no minimum."]}, "run_times": {"this_calculation": ["r²SCAN single point with force-theorem magnetic anisotropy, stopped by an error, 3 runs (14 atoms, 48 k-points, spin-polarised): 13 to 24 s each on 16 vCPUs, summing to 58 s.", "r²SCAN single point (14 atoms, 48 k-points, spin-polarised): 20 s on 4 vCPUs (AMD EPYC).", "pymatgen, Ewald sums of magnetic dipoles: 1 s on 4 vCPUs (AMD EPYC).", "Together these used 17 vCPU-minutes."]}}